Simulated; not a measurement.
{"formula": "Y2Fe2Rh2IrB4", "space_group": "Fmmm", "property": "electric field gradients and quadrupole couplings", "method": {"name": "r²SCAN", "program": "dft", "known_error": "These runs use the DFT code's usual PAW data, as the ground state did."}, "notes": ["The gradients are for atoms at rest. Vzz is the tensor's principal value of largest size. A coupling is the size of eQVzz/h, for the isotope's tabulated quadrupole moment Q (Stone, IAEA, INDC(NDS)-0833, 2021).", "Spin–orbit coupling is left out, which can move the gradients at and beside Ir. In our tests it moved some heavy elements' by next to nothing, and Bi's in Bi₂Se₃ by over half.", "The gradients are those of the magnetic state, whose order, uneven filling of the orbitals or slight distortion can give a site a gradient or an asymmetry that the structure's symmetry forbids. Where it makes a site's atoms differ, the largest is given. An NQR line leaves out the hyperfine field of that order, which would split it.", "The remaining notes are on the crystal's structure and ground state.", "r²SCAN puts the magnetic metals Cr, Fe and Co too low in energy beside many of their compounds, so one that has been made can seem unstable, most of all where that element is among its competing phases."], "caution": "Some of these results are doubtful; see the notes after them.", "values": {"sites": {"Y": {"Vzz_1e21_V_per_m2": -7.03, "asymmetry": 0.77}, "Fe": {"Vzz_1e21_V_per_m2": 1.48, "asymmetry": 0.0}, "Rh": {"Vzz_1e21_V_per_m2": 7.01, "asymmetry": 0.07}, "Ir": {"Vzz_1e21_V_per_m2": 22.5, "asymmetry": 0.02, "Vzz_axis": "along a", "isotope": "191Ir", "quadrupole_coupling_size_MHz": 443, "highest_NQR_line_MHz": 222}, "B": {"Vzz_1e21_V_per_m2": 0.9, "asymmetry": 0.57, "isotope": "11B", "quadrupole_coupling_size_MHz": 0.882, "highest_NQR_line_MHz": 0.464}}}, "structure": {"cell": {"a": 5.239, "b": 9.581, "c": 11.06}, "sites": [["Y", "8i", 0, 0, 0.3541], ["Fe", "8f", 0.25, 0.25, 0.25], ["Rh", "8e", 0.25, 0.25, 0], ["Ir", "4a", 0, 0, 0], ["B", "16m", 0, 0.1597, 0.1408]], "relaxed_in": "r²SCAN", "starting_structure": "a calculated one from the Open Quantum Materials Database"}, "ground_state": {"method": "r²SCAN", "program": "dft", "energy_above_hull_meV_per_atom": 65, "magnetic_order": "antiferromagnetic", "kind_of_order_is_decided_in_this_method": false}, "notes_on_the_results": {"notes": ["By Löwdin's projections in the DFT code, Ir's d orbitals hold 7.85 electrons, and dxy + dx²−y² − (dxz + dyz)/2 − dz² is −0.25, with z along the axis of Vzz. These counts move charge from anions to cations, so they compare only between sites with like neighbours, and to about 0.03 electron. A positive imbalance makes Vzz more positive, but uneven p orbitals, which aren't counted, often outweigh it.", "The gradient at Ir is less sure than the known error says.", "At Y, Fe, Rh and B, a coarser mesh of k-points may change the gradient by up to a quarter, or by 0.04 × 10²¹ V/m² where it is small.", "The remaining notes are on the crystal's structure and ground state.", "The magnetic order is undecided, since the lowest states are too close to rank with confidence. DFT often gives a metal weak moments that the real one lacks, so this one's may not be real."]}, "run_times": {"this_property": ["r²SCAN single point with electric field gradients (22 atoms, 686 k-points, spin-polarised): 2.5 min on 16 vCPUs (Intel Xeon).", "r²SCAN single point with electric field gradients on a coarser k-mesh as a check (22 atoms, 336 k-points, spin-polarised): 51 s on 16 vCPUs (Intel Xeon).", "r²SCAN single point (22 atoms, 384 k-points, spin-polarised): 47 s on 16 vCPUs (AMD EPYC).", "Together these used 67 vCPU-minutes."]}}